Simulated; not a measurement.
{"material": "amorphous SiO₂/largely crystalline HfO₂ with an oxide layer of 50% Po and 50% Th", "family": "dipole layers between amorphous silica and largely crystalline hafnia", "design": {"dopant": "Th", "codopant": "Po", "share": 50}, "added_cations_1e14_per_cm2": {"Po": 3.63, "Th": 3.63}, "method": "Learned potentials made this structure. NEP89 quenched the two films, and PET-MAD relaxed them, and then, with every mass set to 25 u, melted the middle of the stack at 5000 K, held it at 3200 K for 4.5 ps, cooled it to 1400 K in 9 ps and then to 100 K, and relaxed it. r²SCAN at 500 eV (PAW, Γ point, dipole correction) then relaxed it for up to 12 steps, towards 0.12 eV/Å. Atoms tagged 0 stayed where the potentials put them, and those tagged 2 moved as one body. The undoped stacks' and crystalline oxides' values were calculated beforehand in the DFT code, with the same PAW files. A threshold shift is the vacuum step of a blank, which is the same stack with a layer of HfO₂, less this stack's.", "check_against_measurements": "This method missed its check: for six elements, differences between mean shifts were 0.32 V off, where 0.25 was allowed and predicting no change gives 0.44. That supports a large change's direction, and not its size. The other quantities are unchecked. No measured shift was compared for Po. No measured shift was compared for Th.", "limits": "There is no silicon channel, gate metal or fixed charge, and the layer was put at the interface by hand. The potentials have no explicit long-range electrostatics. PET-MAD's energies favour large dipoles more than r²SCAN's do, so it probably exaggerates differences between layers. The slab's free faces can set its gap. The melt's height is fixed by an assumed volume for each oxide, which the added thickness mostly repeats.", "note": "This is one small glass. Its step scatters from glass to glass by 0.6 to 1.2 V, depending on the layer, so only the mean of many is a prediction. A state's shares are as the DFT code divides it among the atoms, and another division would give other shares.", "zero_of_the_shifts": "The blank only adds HfO₂ to HfO₂, which should shift nothing, yet its vacuum step lies 0.26 ± 0.05 V from that of the stack with no layer, for an unknown cause. So the zero of these shifts is unsure by about that much, and those from the blank were mostly more negative than the measured ones.", "threshold_shift_of_all_cells_V": {"mean": -0.834, "standard_error": 0.07, "cells": 127, "mean_from_the_stack_with_no_layer": -0.569}, "r2SCAN": {"vacuum_step_hafnia_less_silica_eV": -0.702, "slab_gap_eV": 2.645, "highest_filled_state_shares": {"O": 0.95, "Si": 0.0, "Hf": 0.05, "Th": 0.0, "Po": 0.0}, "lowest_empty_state_shares": {"O": 0.46, "Si": 0.0, "Hf": 0.07, "Th": 0.01, "Po": 0.45}, "threshold_shift_V": -0.325, "largest_force_left_eV_per_angstrom": 0.161, "dopants": {"Po": {"effective_coordination_number": 3.94, "oxygen_bond_angstrom": 2.113, "share_of_its_oxygens_on_Si": 0.35, "share_of_its_oxygens_on_Hf": 0.65}, "Th": {"effective_coordination_number": 6.35, "oxygen_bond_angstrom": 2.385, "share_of_its_oxygens_on_Si": 0.33, "share_of_its_oxygens_on_Hf": 0.71}}, "Si_O_Si_bridges": 43, "oxygens_on_one_Si": 10, "O_O_bonds": 0}, "structure_from_the_learned_potentials": {"cell_angstrom": [10.5, 10.5, 30.0], "elements": "O Si O Si O O O O O O Si O Si O O O O Si O Si O O O Si O O Si O O O O Si Si Si O O Si O Si O O O O O O O Si Si Si O Si O Si Si O Si O O O O Si O Si Si O O O O O O Si O O Hf O O O O O O O Hf O O Hf O O Hf Hf Hf Hf O O O O O Hf O O O O O Hf O Hf Hf Hf O Hf O Hf Hf O O O Hf O Hf Hf O O O O Hf O O O O O O Hf O O Hf O O Hf O O Hf Hf O O O O O O Th Po O Po Po O O O O Po O O O Th Th Th O O O O O", "tags": "100011000101101101011011100110011111000111001110001001111000010000000100112112122211122211122211212112212121122112112112212212222112221121122211111111111111111111111111", "positions_angstrom": [[0.998, 3.322, 10.508], [8.499, 0.38, 6.698], [6.005, 5.307, 8.29], [9.253, 5.872, 7.233], [6.292, 2.173, 12.322], [6.983, 3.63, 10.157], [2.183, 1.842, 8.479], [8.112, 10.235, 8.141], [0.698, 2.908, 6.558], [6.414, 9.16, 9.884], [9.8, 2.844, 7.406], [8.932, 5.617, 10.932], [1.009, 1.964, 9.594], [5.594, 0.103, 7.672], [2.836, 3.948, 12.288], [10.295, 10.415, 12.56], [1.512, 9.627, 8.148], [7.285, 8.884, 11.236], [10.091, 1.973, 8.742], [9.397, 6.953, 10.108], [4.337, 3.902, 9.985], [7.318, 10.379, 5.686], [6.631, 1.134, 9.875], [3.79, 4.803, 11.215], [7.72, 10.159, 12.18], [7.854, 5.862, 6.401], [1.434, 7.113, 6.384], [7.897, 4.403, 13.092], [2.72, 8.36, 10.132], [1.994, 0.681, 6.118], [9.397, 4.352, 7.772], [2.884, 7.251, 13.982], [1.209, 0.67, 12.301], [1.254, 3.588, 12.088], [0.133, 4.604, 12.718], [6.396, 8.004, 12.202], [5.011, 2.874, 6.483], [5.503, 6.865, 6.183], [4.252, 7.87, 6.191], [8.659, 8.241, 10.708], [0.448, 7.153, 10.5], [1.335, 0.793, 10.69], [9.069, 6.907, 8.497], [4.816, 9.271, 5.475], [1.826, 7.28, 15.19], [2.69, 5.813, 10.588], [7.167, 2.215, 10.925], [2.5, 8.381, 8.539], [2.096, 2.129, 6.874], [8.59, 2.023, 6.676], [1.973, 7.188, 10.987], [5.71, 4.23, 5.902], [5.738, 3.947, 9.167], [9.156, 5.324, 12.523], [8.722, 1.882, 11.358], [8.88, 0.728, 12.522], [1.719, 4.248, 15.472], [1.685, 7.072, 8.003], [0.053, 6.23, 6.265], [9.991, 10.393, 6.392], [1.025, 9.971, 6.617], [5.058, 5.517, 11.837], [6.66, 10.376, 8.854], [6.28, 5.552, 6.689], [3.852, 8.416, 7.658], [5.303, 1.534, 5.601], [3.381, 3.003, 6.449], [5.571, 2.79, 8.028], [1.128, 8.597, 5.789], [1.063, 2.185, 12.938], [5.718, 0.02, 6.049], [2.946, 6.941, 5.698], [1.726, 2.116, 20.28], [7.977, 5.569, 17.005], [6.29, 9.111, 22.705], [4.906, 10.29, 18.425], [2.26, 9.598, 20.129], [6.287, 3.864, 22.706], [3.832, 5.703, 16.862], [8.04, 3.538, 24.517], [8.04, 8.789, 24.518], [4.538, 4.978, 23.0], [8.075, 5.241, 20.882], [6.326, 5.431, 18.409], [9.536, 6.606, 20.351], [9.788, 9.112, 22.702], [1.046, 1.096, 24.465], [8.038, 10.227, 22.992], [1.247, 9.624, 18.204], [3.312, 0.938, 20.016], [7.884, 10.477, 16.82], [9.792, 1.138, 22.511], [4.54, 1.096, 24.464], [2.786, 3.865, 22.707], [7.804, 7.771, 20.189], [0.282, 8.603, 16.805], [4.54, 10.226, 22.993], [4.368, 2.395, 19.126], [1.037, 3.536, 24.525], [8.287, 9.086, 15.361], [5.169, 7.797, 19.559], [6.289, 6.388, 22.515], [2.788, 7.642, 24.097], [10.346, 10.359, 19.297], [2.788, 2.389, 24.092], [4.426, 1.247, 17.115], [9.789, 2.392, 24.093], [9.649, 6.354, 15.926], [9.085, 1.049, 20.085], [1.034, 8.789, 24.519], [1.039, 4.976, 23.0], [0.749, 3.649, 19.622], [6.939, 8.852, 17.752], [2.791, 1.142, 22.505], [7.867, 10.274, 20.995], [4.376, 4.395, 18.66], [4.534, 3.536, 24.521], [6.414, 6.24, 20.358], [3.714, 4.215, 15.36], [9.792, 3.861, 22.706], [8.032, 1.099, 24.462], [0.64, 5.198, 20.856], [1.045, 6.348, 24.469], [1.038, 10.228, 22.992], [4.724, 5.103, 20.616], [2.793, 6.392, 22.512], [2.787, 9.116, 22.71], [9.788, 6.388, 22.515], [8.041, 6.348, 24.47], [9.346, 5.928, 18.469], [6.417, 9.596, 19.737], [6.287, 1.138, 22.506], [4.54, 8.786, 24.518], [6.29, 7.64, 24.097], [9.435, 2.921, 19.808], [0.76, 7.566, 19.524], [9.789, 7.644, 24.094], [4.662, 3.302, 16.896], [7.611, 0.656, 18.736], [6.287, 2.391, 24.09], [8.041, 4.978, 22.997], [4.539, 6.345, 24.474], [2.438, 4.893, 18.87], [4.773, 10.31, 20.91], [2.485, 0.714, 17.932], [3.743, 5.896, 14.132], [8.336, 3.858, 16.013], [10.402, 2.77, 15.776], [9.965, 8.087, 14.86], [8.882, 6.698, 13.334], [4.176, 0.041, 14.068], [6.998, 2.813, 14.228], [4.042, 9.915, 15.99], [3.642, 1.829, 15.09], [5.514, 4.232, 14.345], [4.153, 8.299, 14.058], [2.772, 7.597, 20.222], [8.849, 1.518, 13.944], [9.655, 0.995, 16.678], [0.37, 3.829, 17.607], [5.008, 7.935, 17.135], [1.272, 6.089, 17.17], [6.128, 6.371, 13.551], [6.63, 6.63, 15.907], [2.074, 7.436, 12.58], [2.352, 10.35, 13.093], [2.78, 7.976, 18.085], [6.323, 0.97, 16.12]]}, "structure_after_r2SCAN": {"cell_angstrom": [10.5, 10.5, 30.0], "elements": "O Si O Si O O O O O O Si O Si O O O O Si O Si O O O Si O O Si O O O O Si Si Si O O Si O Si O O O O O O O Si Si Si O Si O Si Si O Si O O O O Si O Si Si O O O O O O Si O O Hf O O O O O O O Hf O O Hf O O Hf Hf Hf Hf O O O O O Hf O O O O O Hf O Hf Hf Hf O Hf O Hf Hf O O O Hf O Hf Hf O O O O Hf O O O O O O Hf O O Hf O O Hf O O Hf Hf O O O O O O Th Po O Po Po O O O O Po O O O Th Th Th O O O O O", "tags": "100011000101101101011011100110011111000111001110001001111000010000000100112112122211122211122211212112212121122112112112212212222112221121122211111111111111111111111111", "positions_angstrom": [[0.973, 3.296, 10.493], [8.499, 0.38, 6.698], [6.005, 5.307, 8.29], [9.253, 5.872, 7.233], [6.207, 2.086, 12.271], [6.954, 3.627, 10.179], [2.183, 1.842, 8.479], [8.112, 10.235, 8.141], [0.698, 2.908, 6.558], [6.369, 9.149, 9.851], [9.8, 2.844, 7.406], [8.964, 5.507, 10.846], [0.999, 1.946, 9.58], [5.594, 0.103, 7.672], [2.791, 3.903, 12.251], [10.253, 10.37, 12.526], [1.512, 9.627, 8.148], [7.173, 8.832, 11.233], [10.091, 1.973, 8.742], [9.363, 6.912, 10.112], [4.298, 3.895, 9.932], [7.318, 10.379, 5.686], [6.611, 1.136, 9.843], [3.706, 4.779, 11.152], [7.676, 10.108, 12.132], [7.854, 5.862, 6.401], [1.434, 7.113, 6.384], [7.86, 4.219, 13.001], [2.716, 8.334, 10.128], [1.994, 0.681, 6.118], [9.397, 4.352, 7.772], [2.862, 7.157, 13.97], [1.172, 0.611, 12.253], [1.204, 3.544, 12.074], [0.072, 4.545, 12.704], [6.212, 8.045, 12.204], [5.011, 2.874, 6.483], [5.503, 6.865, 6.183], [4.252, 7.87, 6.191], [8.521, 8.107, 10.747], [0.391, 7.221, 10.541], [1.285, 0.754, 10.648], [9.069, 6.907, 8.497], [4.816, 9.271, 5.475], [1.754, 7.202, 15.129], [2.568, 5.768, 10.553], [7.122, 2.192, 10.921], [2.5, 8.381, 8.539], [2.096, 2.129, 6.874], [8.59, 2.023, 6.676], [1.935, 7.18, 10.972], [5.71, 4.23, 5.902], [5.738, 3.947, 9.167], [9.063, 5.189, 12.445], [8.682, 1.844, 11.329], [8.831, 0.671, 12.467], [1.588, 4.1, 15.371], [1.685, 7.072, 8.003], [0.053, 6.23, 6.265], [9.991, 10.393, 6.392], [1.025, 9.971, 6.617], [4.964, 5.532, 11.748], [6.66, 10.376, 8.854], [6.28, 5.552, 6.689], [3.852, 8.416, 7.658], [5.303, 1.534, 5.601], [3.381, 3.003, 6.449], [5.571, 2.79, 8.028], [1.128, 8.597, 5.789], [1.003, 2.129, 12.903], [5.718, 0.02, 6.049], [2.946, 6.941, 5.698], [1.232, 1.975, 20.162], [7.748, 5.397, 16.901], [5.98, 8.963, 22.486], [4.677, 10.136, 18.145], [1.917, 9.543, 19.962], [5.978, 3.717, 22.488], [3.632, 5.559, 16.772], [7.731, 3.39, 24.298], [7.73, 8.642, 24.299], [4.228, 4.831, 22.781], [7.789, 5.129, 20.679], [6.118, 5.214, 18.272], [9.25, 6.51, 20.179], [9.479, 8.965, 22.483], [0.737, 0.948, 24.246], [7.729, 10.08, 22.773], [0.927, 9.508, 18.047], [2.887, 0.894, 19.997], [7.594, 10.292, 16.591], [9.482, 0.99, 22.292], [4.231, 0.948, 24.245], [2.477, 3.718, 22.488], [7.503, 7.651, 19.975], [0.014, 8.454, 16.651], [4.231, 10.078, 22.774], [3.958, 2.25, 18.991], [0.728, 3.388, 24.306], [8.106, 8.933, 15.135], [4.87, 7.651, 19.336], [5.98, 6.241, 22.296], [2.479, 7.494, 23.878], [9.996, 10.22, 19.096], [2.479, 2.242, 23.873], [4.043, 1.122, 17.025], [9.48, 2.244, 23.874], [9.453, 6.174, 15.762], [8.745, 0.94, 19.861], [0.725, 8.642, 24.3], [0.729, 4.829, 22.78], [0.358, 3.534, 19.429], [6.664, 8.692, 17.518], [2.482, 0.995, 22.286], [7.542, 10.159, 20.768], [4.1, 4.261, 18.5], [4.225, 3.388, 24.302], [6.13, 6.11, 20.162], [3.582, 4.033, 15.189], [9.483, 3.714, 22.487], [7.722, 0.952, 24.243], [0.328, 5.066, 20.653], [0.736, 6.201, 24.25], [0.728, 10.081, 22.773], [4.419, 4.991, 20.421], [2.484, 6.244, 22.294], [2.478, 8.969, 22.491], [9.479, 6.24, 22.296], [7.731, 6.2, 24.251], [9.137, 5.785, 18.317], [6.108, 9.457, 19.522], [5.978, 0.991, 22.287], [4.231, 8.638, 24.299], [5.98, 7.492, 23.878], [9.041, 2.821, 19.554], [0.492, 7.5, 19.457], [9.48, 7.497, 23.875], [4.508, 3.146, 16.781], [7.294, 0.527, 18.485], [5.978, 2.243, 23.871], [7.731, 4.83, 22.778], [4.23, 6.198, 24.255], [2.142, 4.71, 18.701], [4.422, 10.156, 20.678], [2.138, 0.644, 17.796], [3.641, 5.756, 14.056], [8.11, 3.696, 15.885], [10.227, 2.58, 15.613], [9.775, 7.921, 14.749], [8.696, 6.571, 13.218], [4.133, -0.009, 14.036], [6.854, 2.696, 14.185], [3.523, 9.892, 15.835], [3.516, 1.808, 14.883], [5.43, 4.124, 14.256], [4.193, 8.123, 14.196], [2.496, 7.572, 20.063], [8.748, 1.454, 13.889], [9.384, 0.816, 16.502], [0.083, 3.694, 17.404], [4.683, 7.84, 16.899], [1.103, 5.902, 16.992], [6.064, 6.294, 13.48], [6.432, 6.474, 15.803], [2.112, 7.437, 12.555], [2.344, 10.315, 12.998], [2.496, 7.861, 17.954], [5.993, 0.662, 15.735]]}, "run_times": ["melt and quench of 2 cells with the learned potential PET-MAD, 64 runs (168 atoms): 4,283 to 6,099 s each on 4 vCPUs (AMD EPYC).", "r²SCAN relaxation, 128 runs (168 atoms): 510 to 3,477 s each on 16 vCPUs (AMD EPYC, Intel Xeon).", "HSE06 single point, 4 runs (168 atoms): 760 to 1,526 s each on 16 vCPUs (AMD EPYC, Intel Xeon)."]}